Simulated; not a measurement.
{"formula": "HgBeS2", "space_group": "I-42d", "property": "point defect", "of": {"defect": "Li on Hg's site"}, "method": {"name": "DD-RSH-CAM supercell at one k-point, with the atoms held where r²SCAN left them after a search in PBEsol, and corrected for its size", "program": "VASP 6.6.1, with our DFT code for the band gap and the permittivities, and pydefect 0.10.1 for the correction", "known_error": "Four deep acceptors' levels were 0.4 to 1.2 eV deeper than measured."}, "notes": ["Charges from +1 to −1 were calculated, in a supercell of 48 atoms whose images lie 10.1 Å apart. There, at one mean-value k-point, away from Γ, VASP relaxed nine defect structures with PBEsol, and then, with r²SCAN, the best at each charge that the defect held. A relaxation stops, often at its first step in the second functional, once it is predicted to gain under 4 meV more in the first or 8 meV in the second, and that gain is counted. One that runs out of steps may have up to 50 meV left. The size correction (after Kumagai and Oba) uses a static permittivity of 12.8 to 19.1 by axis.", "VASP then ran DD-RSH-CAM on three of the defect's structures and on the perfect cell, with the atoms held. Those are the states that were stable in r²SCAN or might become so, and the hybrid hasn't tested any other charge. The valence-band top is the perfect cell's highest level, moved by r²SCAN's step from its k-point to the true top, and the gap of 2.8 eV is DD-RSH-CAM's by our DFT code. These values leave out spin–orbit coupling, which hardly changes the ground state's gap. DD-RSH-CAM's share of exact exchange falls from 100% at short range to 15% at long range, which is the inverse of the crystal's electronic permittivity, and is half way between at 0.4 Å.", "This Li has no valence electron left to give once the defect's charge is −1, so at +1 the further holes are on the host's atoms. Only the nearest neighbours are listed, so longer bonds may be left out.", "The remaining notes are on the crystal's structure and ground state.", "The gap in r²SCAN is typically 20 to 30% too narrow, by our tests."], "caution": "Some of these results are doubtful; see the notes after them.", "structure": {"cell": {"a": 5.481, "c": 10.228}, "sites": [["Hg", "4a", 0, 0, 0], ["Be", "4b", 0, 0, 0.5], ["S", "8d", 0.3182, 0.25, 0.125]], "relaxed_in": "r²SCAN", "starting_structure": "a calculated one from the Alexandria database"}, "values": {"host_band_gap_eV": 2.85, "stable_charges": [1, -1], "transition_levels": [{"charges": "+1/-1", "above_valence_band_eV": 0.71, "below_conduction_band_eV": 2.14}]}, "ground_state": {"method": "r²SCAN", "program": "our DFT code", "energy_above_hull_meV_per_atom": 45, "magnetic_order": "none"}, "notes_on_the_results": {"notes": ["As the Fermi level rises through the gap, the defect's charge goes from +1 to −1. (+1/−1) lies 0.71 eV above the valence-band top and 2.14 eV below the conduction-band bottom. It takes more than one electron at once (negative U), and there the charge 0 lies 0.53 eV higher.", "Counting from the valence-band top, the study from r²SCAN's energies, in HSE06's gap of 2.5 eV, has (+1/−1) at 0.42 eV. That puts (+1/−1) 2.08 eV below HSE06's conduction-band bottom. Not all of that study's levels are settled.", "At a charge of −1, it has 4 S at 2.46 Å, where Hg had 4 S at 2.56 Å. At a charge of +1, it has 4 S at 2.41 to 2.48 Å, where Hg had 4 S at 2.56 Å, and two S have formed a bond of 2.12 Å."]}, "run_times": {"this_property": ["Our DFT code, r²SCAN DFPT permittivity and Born charges with their ground state (8 atoms, 5×5×5 k-mesh, further k-points of its own for the field's response): 12 s on 16 vCPUs (AMD EPYC).", "Our DFT code, RPA@r²SCAN dielectric matrix at one q-point with its ground state (8 atoms, 4 k-points, 641 empty bands, 150 eV screening cutoff): 10 s on 16 vCPUs (AMD EPYC).", "Our DFT code, DD-RSH-CAM single point (8 atoms, 75 k-points): 21 s on 16 vCPUs (AMD EPYC).", "Our DFT code, DD-RSH-CAM's screened stand-in single point with band energies (8 atoms, 75 k-points, bands at 1 k-point): 25 s on 16 vCPUs (Intel Xeon).", "Our DFT code, r²SCAN single point (8 atoms, 75 k-points): 5 s on 4 vCPUs (Intel Xeon).", "Our DFT code, HSE06 single point with band energies (8 atoms, 75 k-points, bands at 1 k-point): 31 s on 16 vCPUs (Intel Xeon).", "Our DFT code, r²SCAN single point with band energies (8 atoms, 147 k-points, bands at 4 k-points): 4 s on 4 vCPUs (AMD EPYC 9R45).", "Our DFT code, r²SCAN DFPT Γ-point phonons, permittivity and Born charges with their ground state (8 atoms, 5×5×5 k-mesh, further k-points of its own for the field's response): 23 s on 16 vCPUs (AMD EPYC).", "Our DFT code, r²SCAN DFPT Γ-point phonons with their ground state (8 atoms, 432 k-points): 28 s on 16 vCPUs (AMD EPYC).", "pydefect, finite-size charge corrections, 17 runs: 1 to 4 s each on 4 vCPUs, summing to 33 s.", "Its runs, timed or not, include those on the perfect crystal, and the semilocal search for the defect's structures."]}}